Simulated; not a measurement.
{"formula": "La2Ni3Cu", "space_group": "Fmmm", "property": "electric field gradients and quadrupole couplings", "method": {"name": "r²SCAN", "program": "our DFT code", "known_error": "In our tests on 74 crystals, none a known magnet or with a U, 83 quadrupole couplings lay typically 10% from the measured ones, but small ones can be far off, and in four salts with nearly degenerate d orbitals Fe's Mössbauer splittings were mostly 1.6 to 3 times too large."}, "notes": ["The gradients are for atoms at rest. Vzz is the tensor's principal value of largest size. A coupling is the size of eQVzz/h, for the isotope's tabulated quadrupole moment Q (Stone, IAEA, INDC(NDS)-0833, 2021). A site's number counts its element's sites in the structure's order.", "The gradients are those of the magnetic state, whose order, uneven filling of the orbitals or slight distortion can give a site a gradient or an asymmetry that the structure's symmetry forbids. Where it makes a site's atoms differ, the largest is given. An NQR line leaves out the hyperfine field of that order, which would split it."], "caution": "Some of these results are doubtful; see the notes after them.", "values": {"sites": {"La1": {"Vzz_1e21_V_per_m2": -5.36, "asymmetry": 0.38, "isotope": "139La", "quadrupole_coupling_size_MHz": 26.7, "highest_NQR_line_MHz": 5.63}, "La2": {"Vzz_1e21_V_per_m2": -5.15, "asymmetry": 0.43, "isotope": "139La", "quadrupole_coupling_size_MHz": 25.6, "highest_NQR_line_MHz": 5.39}, "Ni1": {"Vzz_1e21_V_per_m2": 1.78, "asymmetry": 0.18, "isotope": "61Ni", "quadrupole_coupling_size_MHz": 6.97, "highest_NQR_line_MHz": 3.5}, "Ni2": {"Vzz_1e21_V_per_m2": 1.15, "asymmetry": 0.42, "isotope": "61Ni", "quadrupole_coupling_size_MHz": 4.51, "highest_NQR_line_MHz": 2.32}, "Cu": {"Vzz_1e21_V_per_m2": 5.93, "asymmetry": 0.04, "Vzz_axis": "along a", "isotope": "63Cu", "quadrupole_coupling_size_MHz": 31.5, "highest_NQR_line_MHz": 15.8}}}, "structure": {"cell": {"a": 7.972, "b": 8.245, "c": 14.22}, "sites": [["La", "8f", 0.25, 0.25, 0.25], ["La", "8g", 0.25, 0, 0], ["Ni", "8i", 0, 0, 0.1639], ["Ni", "16m", 0, 0.2459, 0.0822], ["Cu", "8i", 0, 0, 0.3333]], "relaxed_in": "r²SCAN", "starting_structure": "a calculated one from the Alexandria database"}, "ground_state": {"method": "r²SCAN", "program": "our DFT code", "energy_above_hull_meV_per_atom": 21, "magnetic_order": "antiferromagnetic", "kind_of_order_is_decided_in_this_method": false}, "notes_on_the_results": {"notes": ["By Löwdin's projections, Cu's d orbitals hold 9.72 electrons, and dxy + dx²−y² − (dxz + dyz)/2 − dz² is 0.00, with z along the axis of Vzz. These counts move charge from anions to cations, so they compare only between sites with like neighbours, and to about 0.03 electron. A positive imbalance makes Vzz more positive, but uneven p orbitals, which aren't counted, often outweigh it.", "The gradient at Ni1 and Ni2 is less sure than the known error says. In our repeats of gradients over 0.3 × 10²¹ V/m² that passed our other checks, our DFT code's and VASP's sizes differed by over a quarter at 17 of 48 sites of Ni and 12 of 44 of Ir, against 4% of all others.", "At La1, La2, Ni1 and Ni2, a coarser mesh of k-points may change the gradient by up to a quarter, or by 0.04 × 10²¹ V/m² where it is small.", "The remaining notes are on the crystal's structure and ground state.", "The magnetic order is undecided, since the lowest states are too close to rank with confidence. DFT often gives a metal weak moments that the real one lacks, so this one's may not be real."]}, "run_times": {"this_property": ["Our DFT code, r²SCAN single point with electric field gradients, 2 runs (24 atoms, spin-polarised): 72 s (192 k-points) and 2.2 min (384 k-points) on 16 vCPUs (AMD EPYC).", "Our DFT code, r²SCAN single point (24 atoms, 192 k-points, spin-polarised): 1.8 min on 16 vCPUs (AMD EPYC).", "Together these used 83 vCPU-minutes."]}}